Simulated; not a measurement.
{"formula": "MnSn2Se3", "space_group": "Pnma", "property": "magnetic ground state among collinear orders", "method": {"name": "r²SCAN+rVV10", "program": "dft", "known_error": "On insulators without a U in our tests, it told rightly whether a magnet has a net moment or is an antiferromagnet in 124 of 135, missed measured ordered moments by 0.4 μB on average, and gave an order to 9 of 22 that really have none. Its competing phases and elements may have used any of our builds. Put on one zero, their energies agreed within 0.13 meV per atom in nine of ten, but about one magnetic run in fifty ended in another state."}, "notes": ["The moments are spins alone, and a site's is that within a sphere whose radius is about 0.4 of its atom's shortest bond.", "A label such as Se2 counts that element's sites, in the structure's order.", "The values with spin–orbit coupling rest on a further run, with no atom moved and the spins started along c. All the others leave it out.", "Without a U, the gap in r²SCAN+rVV10 of a compound with moments on an open d shell can be several times too narrow."], "caution": "Some of these results are doubtful; see the notes after them.", "values": {"magnetic_order": "antiferromagnetic", "kind_of_order_is_decided_in_this_method": true, "net_moment_μB_per_formula_unit": 0.0, "site_moments_μB": {"Mn": [4.17, -4.17], "Se2": [0.03, -0.03]}, "with_spin_orbit": {"sizes_of_spin_moments_μB": {"Mn": 4.17}}, "without_it_on_the_same_k_points": {"sizes_of_spin_moments_μB": {"Mn": 4.17}}, "list_of_orders": [{"order": "the ground state's order (spins opposed in all of the Mn–Mn pairs at 4.19 Å, half at 5.51 Å and none at 6.08 Å)", "energy_meV_per_magnetic_atom": -58}, {"order": "spins opposed in all of the Mn–Mn pairs at 4.19 Å, half at 5.51 Å and all at 6.08 Å", "energy_meV_per_magnetic_atom": -55}, {"order": "spins opposed in all of the Mn–Mn pairs at 4.19 Å, half at 5.51 Å and half at 6.08 Å", "energy_meV_per_magnetic_atom": -53}, {"order": "spins opposed in none of the Mn–Mn pairs at 4.19 Å, all at 5.51 Å and all at 6.08 Å", "energy_meV_per_magnetic_atom": -14.7}, {"order": "parallel spins", "energy_meV_per_magnetic_atom": 0}]}, "structure": {"cell": {"a": 8.817, "b": 4.155, "c": 17.6}, "sites": [["Mn", "4c", 0.1247, 0.25, 0.1307], ["Sn", "4c", 0.0688, 0.25, 0.7378], ["Sn", "4c", 0.1973, 0.25, 0.4584], ["Se", "4c", 0.0268, 0.25, 0.8952], ["Se", "4c", 0.1498, 0.25, 0.2735], ["Se", "4c", 0.3724, 0.25, 0.0614]], "relaxed_in": "r²SCAN+rVV10", "starting_structure": "a calculated one from the Alexandria database"}, "ground_state": {"method": "r²SCAN+rVV10", "program": "dft", "energy_above_hull_meV_per_atom": 96}, "notes_on_the_results": {"notes": ["By their coarse meshes of k-points, the list's energies can be several meV off.", "Spins are opposed in all of the Mn–Mn pairs at 4.15 Å and in half at 5.51 Å. The spins form (010) layers 2.1 Å apart, two up and two down.", "This is the lowest state found from ten collinear starts. The list's distances and energies, per Mn, are from rougher runs with fewer k-points, on the structure relaxed from parallel spins. With the two compared states relaxed and with the full k-points, this state lies 61 meV per Mn below parallel spins. The list leaves out further states, from −11.9 up."]}}